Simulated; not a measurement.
{"material": "amorphous La₀.₉Hf₀.₁O₀.₉₄N₀.₄ on 4H-SiC", "family": "amorphous insulators on GaN and silicon carbide", "design": {"channel": "4H-SiC", "host": "La", "guest": "Hf", "share": 0.1, "nitrogen": 0.3}, "what": "one periodic stack of amorphous La₀.₉Hf₀.₁O₀.₉₄N₀.₄ and 4H-SiC(0001), with two interfaces", "formula": "Hf4La35C120H24N19O44Si120", "method": "Quenched from the melt with the learned potential PET-MAD, and partly relaxed in r²SCAN with the channel's inner planes held. The barriers use this stack's line-up, HSE06 edges for the channel, and dielectric-dependent PBE0 edges for the vibrating glass. The channel is two mirrored halves, whose backs are capped with hydrogen and face each other across a gap.", "check_against_measurements": {"summary": "Barriers for holes were compared with 18 photoemission values from three groups, mostly of simple oxides on GaN. A change of insulator within one group's values was 0.63 eV off, against 1.03 eV for predicting no change, but among the metal oxides alone it was hardly better than predicting no change. Barriers for electrons failed the same check (1.6 eV off, no better than no change), and oxynitrides, the interface's own dipole and the other properties are unchecked.", "properties": {"barrier for holes": {"bar": "missed, with an error in a change of 0.63 eV, where 0.5 was allowed and predicting no change gives 1.03", "least_change_taken_as_resolved": "0.65 eV"}}, "failed": {"barrier for electrons": "an error in a change of 1.63 eV, against a bar of 0.50 and 1.60 for predicting no change"}}, "known_limit": "Against 12 measured cases on GaN and SiC, ten of this method's conduction edges were within about 0.8 eV, as often high as low. MgO's was about 3 eV too low, and that of an oxide of Al and Ti 1.5 eV too high. So a change in the barrier for electrons between insulators was no better than predicting none.", "caveats": ["By our own rule, a cell is partly crystallised if its cations' strongest Bragg peak is over half a perfect crystal's. Glassy ones have 0.15 to 0.4 of it, and some lie between.", "The hybrid's gaps of these glasses can miss those of real films by about 2 eV either way. Silica's is 9.9 eV against a measured 8.9 (Afanas'ev and Stesmans, 2000), and MgO's barriers on GaN are 2.3 eV for holes and 0.1 for electrons, against a measured 1.2 and 2.8 (Supardan and colleagues, 2019)."], "quench_ps": 13.8, "partly_crystallised": false, "strongest_bragg_peak_of_the_cations": 0.206, "barriers_ev": {"electrons": -0.377, "holes": 0.322}, "r2scan_gap_at_one_k_point_ev": 1.32, "largest_force_left_ev_angstrom": 0.31, "structure_from_learned_potential": {"lattice_angstrom": [[9.228, 5.328, 0.0], [-9.228, 5.328, 0.0], [0.0, 0.0, 48.601]], "sites_fractional": [["Si", 0.0051, 0.4962, 0.5675], ["Si", 0.1611, 0.8298, 0.5652], ["Si", 0.9987, 0.0023, 0.5663], ["Si", 0.1723, 0.335, 0.5644], ["Si", 0.3354, 0.6668, 0.5578], ["Si", 0.3343, 0.1673, 0.5648], ["Si", 0.5038, 0.5059, 0.5632], ["Si", 0.6636, 0.8332, 0.5625], ["Si", 0.4844, 0.9846, 0.5662], ["Si", 0.6671, 0.3368, 0.5656], ["Si", 0.8328, 0.6706, 0.5633], ["Si", 0.827, 0.1631, 0.5639], ["C", 0.1651, 0.6654, 0.5514], ["C", 0.3274, 0.9969, 0.5516], ["C", 0.1667, 0.166, 0.5518], ["C", 0.3344, 0.4989, 0.5497], ["C", 0.5, 0.8339, 0.549], ["C", 0.501, 0.3353, 0.5516], ["C", 0.6679, 0.6691, 0.5497], ["C", 0.833, 0.0002, 0.5511], ["C", 0.658, 0.1629, 0.5528], ["C", 0.8371, 0.5013, 0.5527], ["C", 0.9996, 0.8363, 0.5515], ["C", 0.0002, 0.3307, 0.552], ["Si", 0.1657, 0.6663, 0.512], ["Si", 0.3323, 0.9996, 0.5127], ["Si", 0.1661, 0.1659, 0.5127], ["Si", 0.3334, 0.4994, 0.5112], ["Si", 0.5003, 0.8342, 0.511], ["Si", 0.5005, 0.3334, 0.5125], ["Si", 0.6671, 0.667, 0.5116], ["Si", 0.834, 0.0003, 0.5123], ["Si", 0.6643, 0.1658, 0.5131], ["Si", 0.8342, 0.4997, 0.513], ["Si", 0.0003, 0.8346, 0.5125], ["Si", 0.9998, 0.3329, 0.5128], ["C", 0.1667, 0.5, 0.4992], ["C", 0.3333, 0.8333, 0.4992], ["C", 0.1667, 1.0, 0.4992], ["C", 0.3333, 0.3333, 0.4992], ["C", 0.5, 0.6667, 0.4992], ["C", 0.5, 0.1667, 0.4992], ["C", 0.6667, 0.5, 0.4992], ["C", 0.8333, 0.8333, 0.4992], ["C", 0.6667, 1.0, 0.4992], ["C", 0.8333, 0.3333, 0.4992], ["C", 0.0, 0.6667, 0.4992], ["C", 0.0, 0.1667, 0.4992], ["Si", 0.1667, 0.5, 0.4602], ["Si", 0.3333, 0.8333, 0.4602], ["Si", 0.1667, 1.0, 0.4602], ["Si", 0.3333, 0.3333, 0.4602], ["Si", 0.5, 0.6667, 0.4602], ["Si", 0.5, 0.1667, 0.4602], ["Si", 0.6667, 0.5, 0.4602], ["Si", 0.8333, 0.8333, 0.4602], ["Si", 0.6667, 1.0, 0.4602], ["Si", 0.8333, 0.3333, 0.4602], ["Si", 0.0, 0.6667, 0.4602], ["Si", 0.0, 0.1667, 0.4602], ["C", 0.1667, 0.6667, 0.4473], ["C", 0.3333, 0.0, 0.4473], ["C", 0.1667, 0.1667, 0.4473], ["C", 0.3333, 0.5, 0.4473], ["C", 0.5, 0.8333, 0.4473], ["C", 0.5, 0.3333, 0.4473], ["C", 0.6667, 0.6667, 0.4473], ["C", 0.8333, 0.0, 0.4473], ["C", 0.6667, 0.1667, 0.4473], ["C", 0.8333, 0.5, 0.4473], ["C", 0.0, 0.8333, 0.4473], ["C", 0.0, 0.3333, 0.4473], ["Si", 0.1667, 0.6667, 0.4084], ["Si", 0.3333, 0.0, 0.4084], ["Si", 0.1667, 0.1667, 0.4084], ["Si", 0.3333, 0.5, 0.4084], ["Si", 0.5, 0.8333, 0.4084], ["Si", 0.5, 0.3333, 0.4084], ["Si", 0.6667, 0.6667, 0.4084], ["Si", 0.8333, 0.0, 0.4084], ["Si", 0.6667, 0.1667, 0.4084], ["Si", 0.8333, 0.5, 0.4084], ["Si", 0.0, 0.8333, 0.4084], ["Si", 0.0, 0.3333, 0.4084], ["C", 1.0, 0.5, 0.3956], ["C", 0.1667, 0.8333, 0.3956], ["C", 0.0, 0.0, 0.3956], ["C", 0.1667, 0.3333, 0.3956], ["C", 0.3333, 0.6667, 0.3956], ["C", 0.3333, 0.1667, 0.3956], ["C", 0.5, 0.5, 0.3956], ["C", 0.6667, 0.8333, 0.3956], ["C", 0.5, 1.0, 0.3956], ["C", 0.6667, 0.3333, 0.3956], ["C", 0.8333, 0.6667, 0.3956], ["C", 0.8333, 0.1667, 0.3956], ["Si", 1.0, 0.5, 0.3566], ["Si", 0.1667, 0.8333, 0.3566], ["Si", 0.0, 0.0, 0.3566], ["Si", 0.1667, 0.3333, 0.3566], ["Si", 0.3333, 0.6667, 0.3566], ["Si", 0.3333, 0.1667, 0.3566], ["Si", 0.5, 0.5, 0.3566], ["Si", 0.6667, 0.8333, 0.3566], ["Si", 0.5, 1.0, 0.3566], ["Si", 0.6667, 0.3333, 0.3566], ["Si", 0.8333, 0.6667, 0.3566], ["Si", 0.8333, 0.1667, 0.3566], ["C", 0.1667, 0.6667, 0.3437], ["C", 0.3333, 0.0, 0.3437], ["C", 0.1667, 0.1667, 0.3437], ["C", 0.3333, 0.5, 0.3437], ["C", 0.5, 0.8333, 0.3437], ["C", 0.5, 0.3333, 0.3437], ["C", 0.6667, 0.6667, 0.3437], ["C", 0.8333, 0.0, 0.3437], ["C", 0.6667, 0.1667, 0.3437], ["C", 0.8333, 0.5, 0.3437], ["C", 0.0, 0.8333, 0.3437], ["C", 0.0, 0.3333, 0.3437], ["H", 0.1667, 0.6667, 0.3216], ["H", 0.3333, 0.0, 0.3216], ["H", 0.1667, 0.1667, 0.3216], ["H", 0.3333, 0.5, 0.3216], ["H", 0.5, 0.8333, 0.3216], ["H", 0.5, 0.3333, 0.3216], ["H", 0.6667, 0.6667, 0.3216], ["H", 0.8333, 0.0, 0.3216], ["H", 0.6667, 0.1667, 0.3216], ["H", 0.8333, 0.5, 0.3216], ["H", 0.0, 0.8333, 0.3216], ["H", 0.0, 0.3333, 0.3216], ["Si", 0.9981, 0.5024, 0.9971], ["Si", 0.1675, 0.8389, 0.9999], ["Si", 0.0089, 0.0053, 0.0003], ["Si", 0.1734, 0.3372, 0.9984], ["Si", 0.3308, 0.6675, 0.9985], ["Si", 0.334, 0.1666, 0.0069], ["Si", 0.5043, 0.4995, 0.9972], ["Si", 0.6641, 0.8331, 0.9989], ["Si", 0.4977, 0.9987, 0.9999], ["Si", 0.664, 0.3274, 0.9991], ["Si", 0.8387, 0.6768, 0.9983], ["Si", 0.8364, 0.1667, 0.9984], ["C", 0.1654, 0.6685, 0.012], ["C", 0.3347, 0.0001, 0.0145], ["C", 0.1692, 0.172, 0.0143], ["C", 0.3375, 0.5029, 0.0116], ["C", 0.4984, 0.8328, 0.0125], ["C", 0.5026, 0.3345, 0.0134], ["C", 0.6671, 0.6681, 0.0119], ["C", 0.8353, 0.9998, 0.0118], ["C", 0.6684, 0.1645, 0.0124], ["C", 0.8305, 0.5004, 0.0113], ["C", 0.0034, 0.8378, 0.0137], ["C", 0.003, 0.3351, 0.0112], ["Si", 0.1659, 0.6664, 0.051], ["Si", 0.3334, 0.9994, 0.0529], ["Si", 0.1666, 0.1678, 0.0528], ["Si", 0.3342, 0.501, 0.0509], ["Si", 0.4997, 0.8328, 0.0514], ["Si", 0.5011, 0.3345, 0.0523], ["Si", 0.6665, 0.6669, 0.0509], ["Si", 0.8333, 0.9996, 0.0512], ["Si", 0.6677, 0.1665, 0.0514], ["Si", 0.833, 0.5002, 0.0507], ["Si", 1.0, 0.8334, 0.0519], ["Si", 0.0006, 0.3341, 0.0507], ["C", 0.1667, 0.5, 0.0646], ["C", 0.3333, 0.8333, 0.0646], ["C", 0.1667, 1.0, 0.0646], ["C", 0.3333, 0.3333, 0.0646], ["C", 0.5, 0.6667, 0.0646], ["C", 0.5, 0.1667, 0.0646], ["C", 0.6667, 0.5, 0.0646], ["C", 0.8333, 0.8333, 0.0646], ["C", 0.6667, 1.0, 0.0646], ["C", 0.8333, 0.3333, 0.0646], ["C", 0.0, 0.6667, 0.0646], ["C", 0.0, 0.1667, 0.0646], ["Si", 0.1667, 0.5, 0.1036], ["Si", 0.3333, 0.8333, 0.1036], ["Si", 0.1667, 1.0, 0.1036], ["Si", 0.3333, 0.3333, 0.1036], ["Si", 0.5, 0.6667, 0.1036], ["Si", 0.5, 0.1667, 0.1036], ["Si", 0.6667, 0.5, 0.1036], ["Si", 0.8333, 0.8333, 0.1036], ["Si", 0.6667, 1.0, 0.1036], ["Si", 0.8333, 0.3333, 0.1036], ["Si", 0.0, 0.6667, 0.1036], ["Si", 0.0, 0.1667, 0.1036], ["C", 0.1667, 0.6667, 0.1166], ["C", 0.3333, 0.0, 0.1166], ["C", 0.1667, 0.1667, 0.1166], ["C", 0.3333, 0.5, 0.1166], ["C", 0.5, 0.8333, 0.1166], ["C", 0.5, 0.3333, 0.1166], ["C", 0.6667, 0.6667, 0.1166], ["C", 0.8333, 0.0, 0.1166], ["C", 0.6667, 0.1667, 0.1166], ["C", 0.8333, 0.5, 0.1166], ["C", 0.0, 0.8333, 0.1166], ["C", 0.0, 0.3333, 0.1166], ["Si", 0.1667, 0.6667, 0.1554], ["Si", 0.3333, 0.0, 0.1554], ["Si", 0.1667, 0.1667, 0.1554], ["Si", 0.3333, 0.5, 0.1554], ["Si", 0.5, 0.8333, 0.1554], ["Si", 0.5, 0.3333, 0.1554], ["Si", 0.6667, 0.6667, 0.1554], ["Si", 0.8333, 0.0, 0.1554], ["Si", 0.6667, 0.1667, 0.1554], ["Si", 0.8333, 0.5, 0.1554], ["Si", 0.0, 0.8333, 0.1554], ["Si", 0.0, 0.3333, 0.1554], ["C", 1.0, 0.5, 0.1683], ["C", 0.1667, 0.8333, 0.1683], ["C", 0.0, 0.0, 0.1683], ["C", 0.1667, 0.3333, 0.1683], ["C", 0.3333, 0.6667, 0.1683], ["C", 0.3333, 0.1667, 0.1683], ["C", 0.5, 0.5, 0.1683], ["C", 0.6667, 0.8333, 0.1683], ["C", 0.5, 1.0, 0.1683], ["C", 0.6667, 0.3333, 0.1683], ["C", 0.8333, 0.6667, 0.1683], ["C", 0.8333, 0.1667, 0.1683], ["Si", 1.0, 0.5, 0.2072], ["Si", 0.1667, 0.8333, 0.2072], ["Si", 0.0, 0.0, 0.2072], ["Si", 0.1667, 0.3333, 0.2072], ["Si", 0.3333, 0.6667, 0.2072], ["Si", 0.3333, 0.1667, 0.2072], ["Si", 0.5, 0.5, 0.2072], ["Si", 0.6667, 0.8333, 0.2072], ["Si", 0.5, 1.0, 0.2072], ["Si", 0.6667, 0.3333, 0.2072], ["Si", 0.8333, 0.6667, 0.2072], ["Si", 0.8333, 0.1667, 0.2072], ["C", 0.1667, 0.6667, 0.2202], ["C", 0.3333, 0.0, 0.2202], ["C", 0.1667, 0.1667, 0.2202], ["C", 0.3333, 0.5, 0.2202], ["C", 0.5, 0.8333, 0.2202], ["C", 0.5, 0.3333, 0.2202], ["C", 0.6667, 0.6667, 0.2202], ["C", 0.8333, 0.0, 0.2202], ["C", 0.6667, 0.1667, 0.2202], ["C", 0.8333, 0.5, 0.2202], ["C", 0.0, 0.8333, 0.2202], ["C", 0.0, 0.3333, 0.2202], ["H", 0.1667, 0.6667, 0.2422], ["H", 0.3333, 0.0, 0.2422], ["H", 0.1667, 0.1667, 0.2422], ["H", 0.3333, 0.5, 0.2422], ["H", 0.5, 0.8333, 0.2422], ["H", 0.5, 0.3333, 0.2422], ["H", 0.6667, 0.6667, 0.2422], ["H", 0.8333, 0.0, 0.2422], ["H", 0.6667, 0.1667, 0.2422], ["H", 0.8333, 0.5, 0.2422], ["H", 0.0, 0.8333, 0.2422], ["H", 0.0, 0.3333, 0.2422], ["O", 0.6787, 0.5707, 0.6522], ["La", 0.5159, 0.8708, 0.6794], ["La", 0.537, 0.2662, 0.867], ["La", 0.5946, 0.5701, 0.6948], ["O", 0.3938, 0.3723, 0.9031], ["O", 0.6481, 0.8315, 0.5954], ["La", 0.9256, 0.9501, 0.696], ["O", 0.9887, 0.8469, 0.6582], ["O", 0.0392, 0.0309, 0.9675], ["La", 0.0246, 0.3472, 0.9351], ["N", 0.7518, 0.0004, 0.841], ["O", 0.1445, 0.8071, 0.5988], ["O", 0.6737, 0.3501, 0.6001], ["O", 0.8639, 0.1526, 0.9035], ["La", 0.4146, 0.2048, 0.7912], ["O", 0.1868, 0.3312, 0.9647], ["O", 0.2516, 0.9252, 0.7874], ["La", 0.6049, 0.1256, 0.6253], ["La", 0.8905, 0.3497, 0.8005], ["N", 0.6459, 0.2559, 0.7825], ["La", 0.2097, 0.9864, 0.6326], ["O", 0.477, 0.6606, 0.8486], ["La", 0.2967, 0.4468, 0.8709], ["La", 0.8078, 0.2365, 0.6949], ["N", 0.4063, 0.6082, 0.6617], ["O", 0.5567, 0.8628, 0.9029], ["O", 0.9508, 0.5705, 0.7776], ["O", 0.2641, 0.5872, 0.903], ["Hf", 0.874, 0.9539, 0.8088], ["La", 0.8618, 0.8948, 0.9393], ["O", 0.1633, 0.8008, 0.8848], ["O", 0.8146, 0.0979, 0.787], ["O", 0.8286, 0.6832, 0.597], ["O", 0.4829, 0.803, 0.7837], ["O", 0.6364, 0.3766, 0.7124], ["O", 0.1643, 0.6918, 0.8322], ["N", 0.7692, 0.8028, 0.7779], ["O", 0.9939, 0.0043, 0.6004], ["N", 0.7494, 0.0514, 0.6596], ["O", 0.944, 0.5115, 0.9064], ["La", 0.1324, 0.2527, 0.7448], ["La", 0.9646, 0.5915, 0.8642], ["O", 0.1802, 0.8652, 0.9671], ["La", 0.1584, 0.9162, 0.8331], ["O", 0.3191, 0.4033, 0.7119], ["La", 0.3855, 0.2483, 0.944], ["La", 0.2818, 0.6873, 0.62], ["O", 0.2666, 0.8155, 0.6584], ["O", 0.664, 0.8088, 0.7064], ["La", 0.2181, 0.6798, 0.7801], ["La", 0.0059, 0.2654, 0.6266], ["N", 0.9913, 0.5039, 0.9621], ["La", 0.4753, 0.6373, 0.9336], ["Hf", 0.8591, 0.19, 0.8629], ["N", 0.025, 0.4964, 0.6027], ["La", 0.1568, 0.7116, 0.9347], ["N", 0.5071, 0.479, 0.9624], ["La", 0.7778, 0.8276, 0.6286], ["La", 0.0434, 0.8554, 0.7579], ["O", 0.3413, 0.1712, 0.5984], ["La", 0.7272, 0.486, 0.7557], ["La", 0.6917, 0.9527, 0.7492], ["Hf", 0.2296, 0.442, 0.679], ["O", 0.5306, 0.1967, 0.9106], ["La", 0.43, 0.3734, 0.6308], ["N", 0.4415, 0.1642, 0.658], ["O", 0.6369, 0.3005, 0.9657], ["O", 0.3251, 0.6678, 0.9646], ["N", 0.4215, 0.0518, 0.8435], ["N", 0.4465, 0.9393, 0.6003], ["La", 0.5816, 0.0258, 0.8117], ["O", 0.8149, 0.1575, 0.5974], ["O", 0.4798, 0.9937, 0.9669], ["La", 0.0752, 0.6929, 0.6929], ["O", 0.6556, 0.8369, 0.9647], ["O", 0.5663, 0.0446, 0.7126], ["N", 0.0622, 0.299, 0.8466], ["O", 0.1936, 0.2737, 0.6558], ["La", 0.6325, 0.0723, 0.9322], ["La", 0.7098, 0.7969, 0.8691], ["N", 0.8935, 0.8126, 0.8377], ["N", 0.1587, 0.414, 0.7842], ["O", 0.8907, 0.7235, 0.7176], ["O", 0.7313, 0.6885, 0.9093], ["N", 0.8528, 0.7074, 0.9638], ["N", 0.9089, 0.1353, 0.7226], ["O", 0.8371, 0.1619, 0.9643], ["O", 0.3684, 0.3406, 0.8288], ["O", 0.508, 0.5241, 0.596], ["Hf", 0.1678, 0.2835, 0.8135], ["O", 0.1985, 0.3487, 0.5976], ["La", 0.8656, 0.5476, 0.6268], ["La", 0.7638, 0.509, 0.9377], ["La", 0.3718, 0.8154, 0.8704], ["N", 0.7789, 0.3192, 0.8495], ["O", 0.1768, 0.749, 0.7338], ["O", 0.148, 0.0471, 0.7248], ["La", 0.4218, 0.1581, 0.7039], ["La", 0.5375, 0.629, 0.7999], ["N", 0.0377, 0.453, 0.6739], ["O", 0.5044, 0.4363, 0.7724], ["N", 0.093, 0.0829, 0.7962]]}, "structure_after_r2scan": {"lattice_angstrom": [[9.228, 5.328, 0.0], [-9.228, 5.328, 0.0], [0.0, 0.0, 48.601]], "sites_fractional": [["Si", 0.0031, 0.4947, 0.5674], ["Si", 0.1609, 0.8313, 0.5649], ["Si", 0.9974, 0.0013, 0.5663], ["Si", 0.1701, 0.3333, 0.5642], ["Si", 0.3341, 0.6659, 0.554], ["Si", 0.3327, 0.1668, 0.5648], ["Si", 0.5036, 0.506, 0.5634], ["Si", 0.6641, 0.8323, 0.5627], ["Si", 0.4832, 0.9848, 0.5661], ["Si", 0.6654, 0.3353, 0.5657], ["Si", 0.8322, 0.669, 0.5637], ["Si", 0.8253, 0.1617, 0.5639], ["C", 0.165, 0.665, 0.5516], ["C", 0.3272, 0.9973, 0.5515], ["C", 0.1657, 0.1654, 0.5518], ["C", 0.3333, 0.4987, 0.5498], ["C", 0.4994, 0.833, 0.5492], ["C", 0.4998, 0.3351, 0.5517], ["C", 0.6676, 0.6682, 0.5499], ["C", 0.8319, 0.9995, 0.5511], ["C", 0.6574, 0.1624, 0.5527], ["C", 0.8358, 0.5002, 0.5527], ["C", 0.9984, 0.835, 0.5516], ["C", 0.9987, 0.3295, 0.552], ["Si", 0.1653, 0.6663, 0.5114], ["Si", 0.3322, 0.0001, 0.5127], ["Si", 0.1655, 0.1654, 0.5127], ["Si", 0.3333, 0.4988, 0.5108], ["Si", 0.501, 0.8345, 0.5106], ["Si", 0.5006, 0.3335, 0.5127], ["Si", 0.6677, 0.6669, 0.5118], ["Si", 0.8341, 1.0, 0.5124], ["Si", 0.6639, 0.1658, 0.5131], ["Si", 0.8336, 0.4992, 0.5131], ["Si", 0.0001, 0.8349, 0.5126], ["Si", 0.999, 0.3321, 0.5128], ["C", 0.1667, 0.5, 0.4992], ["C", 0.3333, 0.8333, 0.4992], ["C", 0.1667, 1.0, 0.4992], ["C", 0.3333, 0.3333, 0.4992], ["C", 0.5, 0.6667, 0.4992], ["C", 0.5, 0.1667, 0.4992], ["C", 0.6667, 0.5, 0.4992], ["C", 0.8333, 0.8333, 0.4992], ["C", 0.6667, 1.0, 0.4992], ["C", 0.8333, 0.3333, 0.4992], ["C", 0.0, 0.6667, 0.4992], ["C", 0.0, 0.1667, 0.4992], ["Si", 0.1667, 0.5, 0.4602], ["Si", 0.3333, 0.8333, 0.4602], ["Si", 0.1667, 1.0, 0.4602], ["Si", 0.3333, 0.3333, 0.4602], ["Si", 0.5, 0.6667, 0.4602], ["Si", 0.5, 0.1667, 0.4602], ["Si", 0.6667, 0.5, 0.4602], ["Si", 0.8333, 0.8333, 0.4602], ["Si", 0.6667, 1.0, 0.4602], ["Si", 0.8333, 0.3333, 0.4602], ["Si", 0.0, 0.6667, 0.4602], ["Si", 0.0, 0.1667, 0.4602], ["C", 0.1667, 0.6667, 0.4473], ["C", 0.3333, 0.0, 0.4473], ["C", 0.1667, 0.1667, 0.4473], ["C", 0.3333, 0.5, 0.4473], ["C", 0.5, 0.8333, 0.4473], ["C", 0.5, 0.3333, 0.4473], ["C", 0.6667, 0.6667, 0.4473], ["C", 0.8333, 0.0, 0.4473], ["C", 0.6667, 0.1667, 0.4473], ["C", 0.8333, 0.5, 0.4473], ["C", 0.0, 0.8333, 0.4473], ["C", 0.0, 0.3333, 0.4473], ["Si", 0.1667, 0.6667, 0.4084], ["Si", 0.3333, 0.0, 0.4084], ["Si", 0.1667, 0.1667, 0.4084], ["Si", 0.3333, 0.5, 0.4084], ["Si", 0.5, 0.8333, 0.4084], ["Si", 0.5, 0.3333, 0.4084], ["Si", 0.6667, 0.6667, 0.4084], ["Si", 0.8333, 0.0, 0.4084], ["Si", 0.6667, 0.1667, 0.4084], ["Si", 0.8333, 0.5, 0.4084], ["Si", 0.0, 0.8333, 0.4084], ["Si", 0.0, 0.3333, 0.4084], ["C", 1.0, 0.5, 0.3956], ["C", 0.1667, 0.8333, 0.3956], ["C", 0.0, 0.0, 0.3956], ["C", 0.1667, 0.3333, 0.3956], ["C", 0.3333, 0.6667, 0.3956], ["C", 0.3333, 0.1667, 0.3956], ["C", 0.5, 0.5, 0.3956], ["C", 0.6667, 0.8333, 0.3956], ["C", 0.5, 1.0, 0.3956], ["C", 0.6667, 0.3333, 0.3956], ["C", 0.8333, 0.6667, 0.3956], ["C", 0.8333, 0.1667, 0.3956], ["Si", 1.0, 0.5, 0.3566], ["Si", 0.1667, 0.8333, 0.3566], ["Si", 0.0, 0.0, 0.3566], ["Si", 0.1667, 0.3333, 0.3566], ["Si", 0.3333, 0.6667, 0.3566], ["Si", 0.3333, 0.1667, 0.3566], ["Si", 0.5, 0.5, 0.3566], ["Si", 0.6667, 0.8333, 0.3566], ["Si", 0.5, 1.0, 0.3566], ["Si", 0.6667, 0.3333, 0.3566], ["Si", 0.8333, 0.6667, 0.3566], ["Si", 0.8333, 0.1667, 0.3566], ["C", 0.1667, 0.6667, 0.3437], ["C", 0.3333, 0.0, 0.3437], ["C", 0.1667, 0.1667, 0.3437], ["C", 0.3333, 0.5, 0.3437], ["C", 0.5, 0.8333, 0.3437], ["C", 0.5, 0.3333, 0.3437], ["C", 0.6667, 0.6667, 0.3437], ["C", 0.8333, 0.0, 0.3437], ["C", 0.6667, 0.1667, 0.3437], ["C", 0.8333, 0.5, 0.3437], ["C", 0.0, 0.8333, 0.3437], ["C", 0.0, 0.3333, 0.3437], ["H", 0.1667, 0.6667, 0.3216], ["H", 0.3333, 0.0, 0.3216], ["H", 0.1667, 0.1667, 0.3216], ["H", 0.3333, 0.5, 0.3216], ["H", 0.5, 0.8333, 0.3216], ["H", 0.5, 0.3333, 0.3216], ["H", 0.6667, 0.6667, 0.3216], ["H", 0.8333, 0.0, 0.3216], ["H", 0.6667, 0.1667, 0.3216], ["H", 0.8333, 0.5, 0.3216], ["H", 0.0, 0.8333, 0.3216], ["H", 0.0, 0.3333, 0.3216], ["Si", 0.9983, 0.5004, 0.9974], ["Si", 0.1665, 0.8385, 0.9999], ["Si", 0.0061, 0.0031, 0.0002], ["Si", 0.1744, 0.3372, 0.9988], ["Si", 0.3318, 0.6676, 0.9991], ["Si", 0.3335, 0.1652, 0.0103], ["Si", 0.5047, 0.4998, 0.9977], ["Si", 0.6658, 0.8333, 0.9986], ["Si", 0.4989, 0.9985, 1.0], ["Si", 0.6641, 0.3253, 0.9998], ["Si", 0.8374, 0.673, 0.9984], ["Si", 0.836, 0.1661, 0.9989], ["C", 0.1656, 0.6685, 0.0119], ["C", 0.3347, 0.9994, 0.0143], ["C", 0.1686, 0.1699, 0.014], ["C", 0.3376, 0.5027, 0.0119], ["C", 0.4998, 0.8328, 0.0124], ["C", 0.5013, 0.3329, 0.0134], ["C", 0.6676, 0.6678, 0.0119], ["C", 0.835, 0.9995, 0.0119], ["C", 0.6685, 0.1636, 0.0129], ["C", 0.8305, 0.4987, 0.0115], ["C", 0.0022, 0.8364, 0.0135], ["C", 0.0035, 0.334, 0.0114], ["Si", 0.1656, 0.6663, 0.051], ["Si", 0.3334, 0.9987, 0.0532], ["Si", 0.1658, 0.1673, 0.053], ["Si", 0.3343, 0.5013, 0.051], ["Si", 0.5004, 0.8329, 0.0513], ["Si", 0.5011, 0.3345, 0.0528], ["Si", 0.6665, 0.6672, 0.0509], ["Si", 0.8329, 0.999, 0.0511], ["Si", 0.6679, 0.1661, 0.0515], ["Si", 0.8332, 0.4997, 0.0508], ["Si", 0.9993, 0.8328, 0.0517], ["Si", 0.0008, 0.3341, 0.0508], ["C", 0.1667, 0.5, 0.0646], ["C", 0.3333, 0.8333, 0.0646], ["C", 0.1667, 1.0, 0.0646], ["C", 0.3333, 0.3333, 0.0646], ["C", 0.5, 0.6667, 0.0646], ["C", 0.5, 0.1667, 0.0646], ["C", 0.6667, 0.5, 0.0646], ["C", 0.8333, 0.8333, 0.0646], ["C", 0.6667, 1.0, 0.0646], ["C", 0.8333, 0.3333, 0.0646], ["C", 0.0, 0.6667, 0.0646], ["C", 0.0, 0.1667, 0.0646], ["Si", 0.1667, 0.5, 0.1036], ["Si", 0.3333, 0.8333, 0.1036], ["Si", 0.1667, 1.0, 0.1036], ["Si", 0.3333, 0.3333, 0.1036], ["Si", 0.5, 0.6667, 0.1036], ["Si", 0.5, 0.1667, 0.1036], ["Si", 0.6667, 0.5, 0.1036], ["Si", 0.8333, 0.8333, 0.1036], ["Si", 0.6667, 1.0, 0.1036], ["Si", 0.8333, 0.3333, 0.1036], ["Si", 0.0, 0.6667, 0.1036], ["Si", 0.0, 0.1667, 0.1036], ["C", 0.1667, 0.6667, 0.1166], ["C", 0.3333, 0.0, 0.1166], ["C", 0.1667, 0.1667, 0.1166], ["C", 0.3333, 0.5, 0.1166], ["C", 0.5, 0.8333, 0.1166], ["C", 0.5, 0.3333, 0.1166], ["C", 0.6667, 0.6667, 0.1166], ["C", 0.8333, 0.0, 0.1166], ["C", 0.6667, 0.1667, 0.1166], ["C", 0.8333, 0.5, 0.1166], ["C", 0.0, 0.8333, 0.1166], ["C", 0.0, 0.3333, 0.1166], ["Si", 0.1667, 0.6667, 0.1554], ["Si", 0.3333, 0.0, 0.1554], ["Si", 0.1667, 0.1667, 0.1554], ["Si", 0.3333, 0.5, 0.1554], ["Si", 0.5, 0.8333, 0.1554], ["Si", 0.5, 0.3333, 0.1554], ["Si", 0.6667, 0.6667, 0.1554], ["Si", 0.8333, 0.0, 0.1554], ["Si", 0.6667, 0.1667, 0.1554], ["Si", 0.8333, 0.5, 0.1554], ["Si", 0.0, 0.8333, 0.1554], ["Si", 0.0, 0.3333, 0.1554], ["C", 1.0, 0.5, 0.1683], ["C", 0.1667, 0.8333, 0.1683], ["C", 0.0, 0.0, 0.1683], ["C", 0.1667, 0.3333, 0.1683], ["C", 0.3333, 0.6667, 0.1683], ["C", 0.3333, 0.1667, 0.1683], ["C", 0.5, 0.5, 0.1683], ["C", 0.6667, 0.8333, 0.1683], ["C", 0.5, 1.0, 0.1683], ["C", 0.6667, 0.3333, 0.1683], ["C", 0.8333, 0.6667, 0.1683], ["C", 0.8333, 0.1667, 0.1683], ["Si", 1.0, 0.5, 0.2072], ["Si", 0.1667, 0.8333, 0.2072], ["Si", 0.0, 0.0, 0.2072], ["Si", 0.1667, 0.3333, 0.2072], ["Si", 0.3333, 0.6667, 0.2072], ["Si", 0.3333, 0.1667, 0.2072], ["Si", 0.5, 0.5, 0.2072], ["Si", 0.6667, 0.8333, 0.2072], ["Si", 0.5, 1.0, 0.2072], ["Si", 0.6667, 0.3333, 0.2072], ["Si", 0.8333, 0.6667, 0.2072], ["Si", 0.8333, 0.1667, 0.2072], ["C", 0.1667, 0.6667, 0.2202], ["C", 0.3333, 0.0, 0.2202], ["C", 0.1667, 0.1667, 0.2202], ["C", 0.3333, 0.5, 0.2202], ["C", 0.5, 0.8333, 0.2202], ["C", 0.5, 0.3333, 0.2202], ["C", 0.6667, 0.6667, 0.2202], ["C", 0.8333, 0.0, 0.2202], ["C", 0.6667, 0.1667, 0.2202], ["C", 0.8333, 0.5, 0.2202], ["C", 0.0, 0.8333, 0.2202], ["C", 0.0, 0.3333, 0.2202], ["H", 0.1667, 0.6667, 0.2422], ["H", 0.3333, 0.0, 0.2422], ["H", 0.1667, 0.1667, 0.2422], ["H", 0.3333, 0.5, 0.2422], ["H", 0.5, 0.8333, 0.2422], ["H", 0.5, 0.3333, 0.2422], ["H", 0.6667, 0.6667, 0.2422], ["H", 0.8333, 0.0, 0.2422], ["H", 0.6667, 0.1667, 0.2422], ["H", 0.8333, 0.5, 0.2422], ["H", 0.0, 0.8333, 0.2422], ["H", 0.0, 0.3333, 0.2422], ["O", 0.6771, 0.5657, 0.6526], ["La", 0.5079, 0.8594, 0.68], ["La", 0.5412, 0.2624, 0.8681], ["La", 0.586, 0.5594, 0.6953], ["O", 0.3913, 0.3631, 0.9049], ["O", 0.6474, 0.8315, 0.5955], ["La", 0.9174, 0.9397, 0.697], ["O", 0.9859, 0.8448, 0.6588], ["O", 0.0322, 0.0273, 0.9671], ["La", 0.025, 0.3381, 0.936], ["N", 0.7543, 0.0039, 0.8415], ["O", 0.1456, 0.8083, 0.5983], ["O", 0.6699, 0.3458, 0.6], ["O", 0.8646, 0.1428, 0.9036], ["La", 0.419, 0.2071, 0.7912], ["O", 0.1907, 0.3305, 0.9653], ["O", 0.2502, 0.9191, 0.7882], ["La", 0.6023, 0.1196, 0.6254], ["La", 0.8933, 0.3547, 0.8021], ["N", 0.646, 0.2586, 0.7831], ["La", 0.2046, 0.9827, 0.6325], ["O", 0.4842, 0.6592, 0.8497], ["La", 0.3011, 0.4412, 0.8718], ["La", 0.7981, 0.2261, 0.6943], ["N", 0.3992, 0.5909, 0.6621], ["O", 0.555, 0.8501, 0.9035], ["O", 0.951, 0.5727, 0.7776], ["O", 0.2672, 0.5803, 0.9038], ["Hf", 0.8793, 0.9631, 0.8089], ["La", 0.8692, 0.8758, 0.9382], ["O", 0.1626, 0.799, 0.8879], ["O", 0.8171, 0.103, 0.7876], ["O", 0.8284, 0.6782, 0.5974], ["O", 0.4819, 0.7973, 0.7853], ["O", 0.6305, 0.3653, 0.7121], ["O", 0.1559, 0.6883, 0.8342], ["N", 0.7766, 0.8137, 0.7777], ["O", 0.9924, 0.0034, 0.6004], ["N", 0.7374, 0.0365, 0.6598], ["O", 0.9475, 0.4943, 0.9068], ["La", 0.1232, 0.2453, 0.7453], ["La", 0.9533, 0.5999, 0.8676], ["O", 0.1806, 0.868, 0.9671], ["La", 0.1606, 0.9161, 0.8332], ["O", 0.3104, 0.3915, 0.7122], ["La", 0.3915, 0.2468, 0.9452], ["La", 0.2784, 0.6857, 0.6191], ["O", 0.255, 0.7993, 0.6569], ["O", 0.6547, 0.7976, 0.7073], ["La", 0.2192, 0.6764, 0.7805], ["La", 0.0051, 0.2604, 0.626], ["N", 0.9912, 0.4985, 0.9624], ["La", 0.469, 0.6304, 0.9351], ["Hf", 0.8639, 0.1913, 0.8637], ["N", 0.0263, 0.4978, 0.6024], ["La", 0.1569, 0.707, 0.9361], ["N", 0.5097, 0.4773, 0.963], ["La", 0.7736, 0.8196, 0.6286], ["La", 0.0382, 0.8477, 0.7589], ["O", 0.338, 0.1693, 0.5984], ["La", 0.7284, 0.4793, 0.7547], ["La", 0.6869, 0.9525, 0.7501], ["Hf", 0.2215, 0.4281, 0.6791], ["O", 0.5425, 0.1996, 0.9118], ["La", 0.4279, 0.3722, 0.6304], ["N", 0.4347, 0.1539, 0.6587], ["O", 0.6346, 0.2966, 0.9667], ["O", 0.3271, 0.6668, 0.9652], ["N", 0.4235, 0.0455, 0.8453], ["N", 0.4459, 0.9369, 0.6002], ["La", 0.5815, 0.0234, 0.8134], ["O", 0.812, 0.1565, 0.5974], ["O", 0.479, 0.9938, 0.967], ["La", 0.0685, 0.6843, 0.6929], ["O", 0.6614, 0.8355, 0.9642], ["O", 0.5584, 0.0344, 0.7129], ["N", 0.0651, 0.2879, 0.847], ["O", 0.1886, 0.2632, 0.6554], ["La", 0.6355, 0.0609, 0.9329], ["La", 0.7185, 0.8005, 0.8699], ["N", 0.8953, 0.818, 0.8371], ["N", 0.1538, 0.413, 0.7848], ["O", 0.8856, 0.7109, 0.7185], ["O", 0.7784, 0.6757, 0.903], ["N", 0.8495, 0.6959, 0.9637], ["N", 0.9031, 0.1311, 0.7223], ["O", 0.8345, 0.1633, 0.9649], ["O", 0.3752, 0.3423, 0.829], ["O", 0.5044, 0.5259, 0.5961], ["Hf", 0.1749, 0.2877, 0.8137], ["O", 0.1976, 0.3501, 0.5974], ["La", 0.8623, 0.5369, 0.6271], ["La", 0.7669, 0.4944, 0.9375], ["La", 0.366, 0.8036, 0.8714], ["N", 0.7804, 0.3172, 0.8503], ["O", 0.1768, 0.7415, 0.7331], ["O", 0.1379, 0.0383, 0.7262], ["La", 0.4141, 0.1479, 0.7043], ["La", 0.5525, 0.6339, 0.8008], ["N", 0.0307, 0.4407, 0.6729], ["O", 0.5115, 0.4409, 0.7726], ["N", 0.0981, 0.0875, 0.7967]]}, "definitions": "The barrier for holes is the channel's valence edge less the insulator's, and that for electrons is the insulator's conduction edge less the channel's. By our own rule, the glass's valence edge passes over one filled level for every 20 anions, which in oxides usually puts it 0.2 to 0.7 eV under the highest, and with nitrogen can put it further. Its conduction edge passes over up to as many empty levels that are spread over fewer than ten atoms.", "run_times": ["r²SCAN and HSE06 on the channel's crystal (8 atoms): 8 s on 16 vCPUs (Intel Xeon).", "melt, quench and vibrations of the glass with PET-MAD, 6 runs (94 atoms): 1,644 to 1,760 s each on 4 vCPUs (AMD EPYC).", "r²SCAN relaxation of the glass in the DFT code, 6 runs (94 atoms): 402 to 1,306 s each on 16 vCPUs (AMD EPYC, Intel Xeon).", "levels of the glass in the DFT code, once with HSE06 and twice with dielectric-dependent PBE0, 6 runs (94 atoms): 404 to 981 s each on 16 vCPUs (AMD EPYC, Intel Xeon).", "melt and quench of the insulator on the channel with PET-MAD, 10 runs (270 atoms): 1,060 to 19,045 s each on 16 vCPUs (AMD EPYC).", "r²SCAN relaxation of the stack in the DFT code, 10 runs (366 atoms): 246 to 635 s each on 16 vCPUs (AMD EPYC, Intel Xeon)."]}